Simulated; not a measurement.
{"formula": "BiCrTaO6", "space_group": "Cmm2", "property": "band gap", "method": {"name": "HSE06, without phonons or spin–orbit coupling, but for the values that name the coupling", "program": "dft", "known_error": "In our tests on 44 magnetic insulators of 3d metals, HSE06 missed the measured gap, mostly an edge of absorption, by 0.7 eV on average, and was usually too wide."}, "notes": ["The least direct gap is taken within one spin.", "HSE06's band edges were sought on its k-mesh, at points where the ground state's bands lie at or near their edges, and where its own levels pointed to a narrower gap. So a place that symmetry doesn't fix is usually taken from those bands, and is only rough.", "HSE06 can hold up moments and open a false gap in a compound that is really a metal, as many with one d electron or a mixed valence are.", "That is with the moments along c, and is only an estimate, since a magnet's band edges may be other states in the two methods.", "Coordinates of k are in the reciprocal axes of the conventional cell.", "The remaining notes are on the crystal's structure and ground state.", "r²SCAN+U can choose the wrong magnetic order, or give one to a crystal that really has none."], "caution": "The crystal's structure or ground state is in some doubt; see the notes after the results.", "values": {"band_gap_eV": 0.84, "gap_type": "indirect", "valence_top_at": "zone-boundary point k = (0.5, 0.5, 0.5)", "conduction_bottom_at": "zone-boundary point k = (0, 1, 0)", "least_direct_gap_eV": 1.35, "least_direct_gap_at": "near k = (0, 0.54, 0.5)", "band_gap_with_spin_orbit_eV": 0.85, "sizes_of_the_largest_moments_within_atomic_spheres_μB": {"Cr": 2.45}}, "structure": {"cell": {"a": 6.702, "b": 6.844, "c": 9.562}, "sites": [["Bi", "2a", 0, 0, 0], ["Bi", "2b", 0, 0.5, 0.4881], ["Cr", "2a", 0, 0, 0.3296], ["Cr", "2b", 0, 0.5, 0.8193], ["Ta", "2a", 0, 0, 0.662], ["Ta", "2b", 0, 0.5, 0.1543], ["O", "4d", 0.1842, 0, 0.4915], ["O", "4d", 0.2078, 0, 0.7959], ["O", "4d", 0.2097, 0, 0.1836], ["O", "4e", 0, 0.2967, 0.3193], ["O", "4e", 0, 0.3011, 0.661], ["O", "4e", 0, 0.3279, 0.9924]], "relaxed_in": "r²SCAN+U (U = 1 eV on Cr)", "starting_structure": "a calculated one from the Alexandria database"}, "ground_state": {"method": "r²SCAN+U", "program": "dft", "energy_above_hull_meV_per_atom": 124, "band_gap_eV": 0.19, "band_gap_with_spin_orbit_eV": 0.2, "magnetic_order": "ferrimagnetic"}, "notes_on_the_results": {"notes": ["Both edges belong to the spin of the positive moments.", "The gap with spin–orbit coupling is HSE06's, plus the 0.01 eV that the coupling adds to the gap in r²SCAN+U on this structure.", "The coupling changes the ground state's gap by at most a third, and on average narrows its direct gaps by under a third of the least one, so the bands are taken not to be inverted by it.", "The remaining notes are on the crystal's structure and ground state.", "The crystal's relaxation began in space group P4_2nm with 18 atoms in the primitive cell, and didn't keep that symmetry.", "Its opposed Cr moments are equal, as in an antiferromagnet, and it counts as ferrimagnetic only because no symmetry relates their sites.", "Against the structure on which the magnetic orders were first compared, the lowest one's relaxation strains the crystal by up to 1.1% and shifts atoms by up to 0.15 Å."]}, "run_times": {"this_property": ["HSE06 single point with band energies, 5 runs (18 atoms, 54 k-points, spin-polarised): from 65 s (bands at 5 k-points) to 95 s (bands at 12 k-points) on 16 vCPUs (AMD EPYC), summing to 6.7 min.", "PBEsol+U single point, 2 runs (18 atoms, 16 k-points, spin-polarised): 11 s each on 4 vCPUs (AMD EPYC).", "PBEsol+U search for the lowest filling of the orbitals (18 atoms, 16 k-points, spin-polarised, light settings): 22 s on 4 vCPUs (AMD EPYC).", "Together these used 1.8 vCPU-hours."]}}